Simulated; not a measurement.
{"formula": "Rb2SeCl6", "space_group": "Fm-3m", "property": "Seebeck coefficient against doping and temperature", "of": {"carriers": "electrons"}, "method": {"name": "Boltzmann equation at a constant relaxation time, on r²SCAN's bands with spin–orbit coupling and without rVV10", "program": "The DFT code and BoltzTraP2 26.3.1", "known_error": "In our only tests with gaps over 1 eV in r²SCAN, on three oxides and TiCoSb, whose gaps reach 2.2 eV, it fell short of all 14 measured coefficients, typically by a third."}, "notes": ["BoltzTraP2 interpolated the bands from 65 k-points that symmetry leaves distinct, and misses further points near the edges by about 1 meV.", "Each mass is that of one parabolic band with as many electrons and the same conductivity or Seebeck coefficient.", "While one sign of carrier conducts, the coefficient depends on how the relaxation time changes with energy, and not on its length. The second set of values has scattering in proportion to the density of states, which in doped crystals missed measurements by more, nearly always falling short, and sometimes had the wrong sign.", "The highest power factor is sought among the dopings of 10¹⁷ to 10²¹ per cm³ that give the coefficient the carriers' own sign, and leave the Fermi level within 0.5 eV of the gap.", "Doping only moves the Fermi level in the static crystal's bands, which is crude at 10²¹ per cm³. Phonon drag and polarons are left out, and whether the crystal can be so doped or so heated isn't calculated.", "The remaining notes are on the crystal's structure and ground state.", "The gap of a halide in r²SCAN+rVV10 is typically 25 to 35% too narrow, by our tests."], "structure": {"cell": {"a": 9.92}, "sites": [["Rb", "8c", 0.25, 0.25, 0.25], ["Se", "4a", 0, 0, 0], ["Cl", "24e", 0.2432, 0, 0]], "relaxed_in": "r²SCAN+rVV10", "starting_structure": "a measured one from the Crystallography Open Database"}, "values": {"net_doping_per_cm3": [1e+18, 1e+19, 1e+20, 1e+21], "seebeck_coefficient_microvolt_per_K": {"300 K": [-537, -340, -158, -43], "600 K": [-628, -430, -238, -78], "900 K": [-677, -479, -283, -102]}, "seebeck_coefficient_with_scattering_by_density_of_states_microvolt_per_K": {"300 K": [-483, -288, -114, -12], "600 K": [-571, -374, -183, -28], "900 K": [-620, -422, -227, -50]}, "conductivity_over_relaxation_time_1e18_per_ohm_m_s": {"300 K": [0.049, 0.49, 4.7, 38], "600 K": [0.044, 0.44, 4.3, 34], "900 K": [0.038, 0.38, 3.7, 29]}, "fermi_level_above_the_conduction_band_bottom_eV": {"300 K": [-0.1, -0.04, 0.04, 0.22], "600 K": [-0.25, -0.13, 0.0, 0.21], "900 K": [-0.43, -0.25, -0.07, 0.18]}, "conductivity_mass_in_electron_masses": {"300 K": [0.58, 0.58, 0.59, 0.75], "600 K": [0.64, 0.64, 0.66, 0.83], "900 K": [0.74, 0.74, 0.76, 0.96]}, "seebeck_mass_in_electron_masses": {"300 K": [1.4, 1.4, 1.4, 1.5], "600 K": [1.4, 1.4, 1.4, 1.3], "900 K": [1.4, 1.4, 1.4, 1.2]}, "highest_power_factor_over_relaxation_time_1e10_W_per_m_K2_s": {"300 K": 12, "600 K": 29, "900 K": 40}, "doping_at_that_power_factor_per_cm3": {"300 K": 1e+20, "600 K": 3e+20, "900 K": 4e+20}, "seebeck_coefficient_at_that_power_factor_microvolt_per_K": {"300 K": -135, "600 K": -154, "900 K": -174}, "gap_of_these_bands_eV": 2.55}, "ground_state": {"method": "r²SCAN+rVV10", "program": "dft", "energy_above_hull_meV_per_atom": 0, "magnetic_order": "none"}, "notes_on_the_results": {"notes": ["The bands have a gap of 2.55 eV, against a gap of 2.56 eV without spin–orbit coupling.", "Within 0.3 eV of their bottom, the conduction bands have minima at L (4 valleys). Valleys with a barrier of under 15 meV between them count as one."]}, "run_times": {"this_property": ["r²SCAN single point, 2 runs (9 atoms): 5 s (4×4×4 k-mesh) and 7 s (6×6×6 k-mesh) on 4 vCPUs (AMD EPYC).", "r²SCAN single point with band energies, 2 runs (9 atoms, 4×4×4 k-mesh): 8 s (bands at 21 k-points) and 8 s (bands at 13 k-points) on 4 vCPUs (AMD EPYC).", "r²SCAN+SOC single point with band energies, 2 runs (9 atoms, 4×4×4 k-mesh): 7 s (bands at 16 k-points) and 15 s (bands at 81 k-points) on 16 vCPUs (AMD EPYC).", "r²SCAN+SOC single point with band energies (9 atoms, 4×4×4 k-mesh, bands at 8 k-points): 12 s on 4 vCPUs (AMD EPYC).", "BoltzTraP2, band interpolation and Boltzmann transport (9 atoms, 11 bands, 65 irreducible k-points): 6 s on 4 vCPUs (AMD EPYC).", "BoltzTraP2, band interpolation and search for valleys (9 atoms, 11 bands, 65 irreducible k-points): 3 s on 4 vCPUs (AMD EPYC).", "Together these used 9.1 vCPU-minutes."]}}